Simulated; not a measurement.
{"property": "hyperfine couplings of a paramagnetic defect, as ESR and ENDOR would see them", "host": "bixbyite In₂O₃", "formula": "In2O3", "defect": "an interstitial O next to an interstitial O", "symbol": "O_i–O_i", "charge": 1, "spin_S": "1/2", "method": "Every coupling is calculated by DFT, and not measured, in the plane-wave PAW program VASP 6.6.1 (a patched build), with the tensors as in Szász, Hornos, Marsman and Gali (Phys. Rev. B 88, 075202). Each is under its method's name: the screened hybrid HSE06; DD-PBE0, an unscreened hybrid with a share of 1/ε∞ = 0.232 of exact exchange (with ε∞ from r²SCAN in our DFT code); the meta-GGA r²SCAN; or the GGA PBEsol. With less exact exchange a trapped carrier tends to spread further. The cell has 160 sites, on r²SCAN's lattice from our DFT code, with the Γ point alone, a cutoff of 400 eV and the PAW files In_d and O. The starting structure and the spin came from an earlier search over sites, shapes and spins, in r²SCAN and HSE06 in our DFT code. HSE06 relaxed it at that spin, aiming at forces under 0.05 eV/Å. Each method was then made self-consistent at that one structure and spin, from HSE06's orbitals. The contact term includes VASP's perturbative term for the core's polarisation at O, which VASP finds with a GGA's potential in every method. It leaves out the frozen core's polarisation at In. The calculation is scalar-relativistic, with no spin–orbit coupling, and so has no g shift and no orbital term. It has no vibrations either. Nuclear spins, moments and abundances are from EasySpin's table, after Stone (IAEA INDC(NDS)-0658 and 0650).", "lab_check": "For nuclei other than transition-metal guests' own, the method passed its check against 73 measured couplings of 45 centres: HSE06's median error in a coupling's size was 7%, with 65 within 30%. DD-PBE0's was 7%, r²SCAN's 10% and PBEsol's 19%. HSE06's median error in 16 measured quadrupole couplings' sizes was 8%, and 58 of 71 centres had the point group of their source's model. Signs weren't checked, and many of the measured values were read from abstracts or from others' tables. Another 8 measured centres have no finished calculation.", "known_error": "In tests in HSE06 on a few centres, the largest coupling of the atom with the most spin changed by up to 7% in a cell twice as large (5 centres, in SiC, AlN, Si₃N₄ and HfO₂), by up to 3% with a higher cutoff and finer grids (9 centres), and by under 1% when relaxed further (10). In the first two of those tests, weaker couplings changed by up to 11% and 6%. All of those were at the Γ point. For five more centres in smaller cells of InGaZnO₄, In₂O₃ and ZnO, three of them at a mean-value point, the higher cutoff and finer grids changed none by over 4%. In narrower gaps the spin reaches further, and the errors are larger: for Se⁺ in Si, in PBEsol, 512 sites on a mesh changed the nearest Si's coupling by about 20%, and a weaker one by over a factor of two. Each PAW file was tested on a few small radicals or free ions, against all-electron X2C in PySCF in the same functional, with the coupling's operator by our own code. Each isotope below has VASP's error in a for the worst test with s-like spin, and for the worst with pure p or d spin, whose a comes from polarisation alone, where there was such a test. Those errors are percentages of the all-electron HSE06 value, and a positive one lies on the side away from zero. With p or d spin, much of r²SCAN's and PBEsol's difference from HSE06 in a is this error in the core's treatment, so b and the atoms' spins compare the functionals more fairly. The field gradients weren't tested in that way. Quadrupole couplings of B, Zn, Ga, Ge and In may be somewhat off. Searching 61 defects again, with three times the random moves, found a lower state at 7 of their 183 stable charges (4%).", "definitions": "Couplings are for H = S·A·I, with the state's whole spin S, and include the sign of the isotope's magnetic moment. The isotropic part a is the contact term. The axial part b is half of the dipolar principal value of largest size, so an axial tensor has a + 2b along its axis and a − b across it. At g = 2, 28.0 MHz splits a line by 1 mT. Vzz is the electric field gradient's principal value of largest size, and η is |Vxx − Vyy|/|Vzz|. In the methods other than HSE06, b and Vzz are from the principal values whose axes lie nearest to HSE06's. An atom's spin is the net spin, in electrons, of all the space that is nearer to it than to any other atom, so a vacancy's is shared among its neighbours. The parts by angular momentum are those within its PAW sphere, which misses much of a diffuse orbital and can take in some of a neighbour's. Places are in Å from the defect's middle. They and the axes are in the Cartesian frame of the primitive cell below. A small v is a vacancy.", "structure_in_HSE06": {"in_words": "One O lies between the sites, with 1 O at 1.46 Å and 2 In at 2.08 to 2.24 Å. One O lies 0.92 Å from a 4-fold site of O, with 1 O at 1.33 Å and 2 In at 2.20 to 2.31 Å. Those two atoms are 2.64 Å apart. Of the host's other atoms, these have drawn apart: In–O from 2.21 to 3.01 Å and In–O from 2.21 to 3.08 Å.", "atoms_as_element_x_y_z_spin": ["O -1.13 0.53 0.44 0.02", "O 1.13 -0.53 -0.44 0.57", "O 0.93 -1.28 0.64 0.36", "O -1.96 -0.65 0.33 0.00", "In 0.07 0.63 2.15 0.00", "In 2.70 1.00 -0.42 0.00", "In -2.68 0.85 -1.15 0.00", "In -0.66 -1.95 -0.85 0.00", "O 1.04 -2.77 -1.80 0.01", "O 1.19 1.93 0.92 0.01", "O 3.48 -0.32 -1.88 0.01", "O -3.62 1.87 0.48 0.00", "O 1.50 1.93 -1.88 0.00", "O -1.28 -0.44 -2.31 0.00", "O -1.19 2.04 2.94 0.00", "O -1.27 2.37 -1.87 0.00", "O 3.81 -0.38 0.89 0.00"]}, "spin_on_all_atoms_by_element": {"HSE06": {"In": 0.0, "O": 1.0}, "DD-PBE0": {"In": 0.0, "O": 1.0}, "r²SCAN": {"In": 0.0, "O": 1.0}, "PBEsol": {"In": 0.0, "O": 1.0}}, "isotopes": {"¹⁷O": {"I": "5/2", "γ/2π_MHz/T": -5.774, "Q_barn": -0.0256, "natural_abundance_percent": 0.038, "tests_on_radicals": {"with s-like spin": {"all_electron_a_in_HSE06_MHz": -275, "VASP's_error_percent": {"HSE06": 3, "r²SCAN": 15, "PBEsol": 6}}, "with pure p spin": {"all_electron_a_in_HSE06_MHz": -58.8, "VASP's_error_percent": {"HSE06": 5, "r²SCAN": 69, "PBEsol": 19}}, "VASP's_error_in_b_in_HSE06_percent": 2}}, "¹¹⁵In": {"I": "9/2", "γ/2π_MHz/T": 9.386, "Q_barn": 0.77, "natural_abundance_percent": 95.71, "tests_on_radicals": {"with s-like spin": {"all_electron_a_in_HSE06_MHz": 3007, "VASP's_error_percent": {"HSE06": -3, "r²SCAN": 0, "PBEsol": 1}}, "with pure p spin": {"all_electron_a_in_HSE06_MHz": -489, "VASP's_error_percent": {"HSE06": -3, "r²SCAN": 2, "PBEsol": -2}}, "VASP's_error_in_b_in_HSE06_percent": 0}}}, "about_the_shells": "No symmetry was imposed on the runs. The approximate point group has those of the crystal's operations that keep the nearby atoms within 0.07 Å (0.2 Å in a flexible network, if its bonds match), and the main spins and their couplings within 15%, in HSE06 or on a mesh if one was run. Spins and tensors are averaged over it, since the supercell and its k-point often have less symmetry than the defect. Where they split like nuclei by more than that, the group found is too low. A shell is the nuclei of one element that lie about as far from the defect's middle and whose principal values match within about 5% of the largest, by symmetry or by chance. Its values are their mean, and its place, neighbours and axis are those of one of them. Only the defect's own atoms, those with the most spin and the most strongly coupled are given, and none that lies nearly as close to the defect's image in the next cell. The values are for one frozen structure, whose spin can be gathered on fewer atoms than ESR finds. A real centre that hops or tunnels between like distortions shows their average, and one on another of the host's sites may differ.", "approximate_point_group": "C1", "shells": [{"nucleus": "¹⁷O", "count": 1, "role": "the defect's own and the one with the most spin in HSE06", "place_Å": "1.13 -0.53 -0.44", "neighbours": "1 O at 1.33 Å and 2 In at 2.20 to 2.31 Å", "spin_on_each_atom": {"HSE06": 0.57, "DD-PBE0": 0.566, "r²SCAN": 0.519, "PBEsol": 0.465}, "spin_in_its_sphere_in_HSE06": {"s": 0.01, "p": 0.483}, "isotropic_a_MHz": {"HSE06": -50.0, "DD-PBE0": -47.5, "r²SCAN": -72.5, "PBEsol": -21.6}, "core's_part_of_a_in_HSE06_MHz": 84.0, "axial_b_MHz": {"HSE06": -100, "DD-PBE0": -99.7, "r²SCAN": -92.1, "PBEsol": -80.0}, "principal_values_in_HSE06_MHz": [-251, 51.6, 49.0], "axis_of_b_in_HSE06": "-0.57 0.72 0.41", "quadrupole_coupling_eQVzz/h_MHz": {"HSE06": 14.5, "DD-PBE0": 14.4, "r²SCAN": 13.7, "PBEsol": 12.2}, "η_in_HSE06": 0.84}, {"nucleus": "¹⁷O", "count": 1, "role": "the defect's own", "place_Å": "-1.13 0.53 0.44", "from_the_nearest_atom_with_the_most_spin_Å": 2.64, "neighbours": "1 O at 1.46 Å and 2 In at 2.08 to 2.24 Å", "spin_on_each_atom": {"HSE06": 0.022, "DD-PBE0": 0.023, "r²SCAN": 0.056, "PBEsol": 0.083}, "spin_in_its_sphere_in_HSE06": {"p": 0.021}, "isotropic_a_MHz": {"HSE06": -0.16, "DD-PBE0": -0.18, "r²SCAN": -5.18, "PBEsol": -2.44}, "core's_part_of_a_in_HSE06_MHz": 3.65, "axial_b_MHz": {"HSE06": -4.85, "DD-PBE0": -5.09, "r²SCAN": -10.6, "PBEsol": -14.4}, "principal_values_in_HSE06_MHz": [-9.86, 4.89, 4.49], "axis_of_b_in_HSE06": "-0.41 0.11 0.91", "quadrupole_coupling_eQVzz/h_MHz": {"HSE06": -19.9, "DD-PBE0": -19.9, "r²SCAN": -19.5, "PBEsol": -18.3}, "η_in_HSE06": 0.36}, {"nucleus": "¹⁷O", "count": 1, "place_Å": "0.93 -1.28 0.64", "from_the_nearest_atom_with_the_most_spin_Å": 1.33, "neighbours": "1 O at 1.33 Å and 2 In at 2.23 to 2.28 Å", "spin_on_each_atom": {"HSE06": 0.355, "DD-PBE0": 0.355, "r²SCAN": 0.321, "PBEsol": 0.299}, "spin_in_its_sphere_in_HSE06": {"s": 0.006, "p": 0.29}, "isotropic_a_MHz": {"HSE06": -31.6, "DD-PBE0": -29.9, "r²SCAN": -42.4, "PBEsol": -12.2}, "core's_part_of_a_in_HSE06_MHz": 51.5, "axial_b_MHz": {"HSE06": -64.3, "DD-PBE0": -64.1, "r²SCAN": -57.5, "PBEsol": -50.9}, "principal_values_in_HSE06_MHz": [-160, 34.8, 30.5], "axis_of_b_in_HSE06": "-0.57 0.72 0.40", "quadrupole_coupling_eQVzz/h_MHz": {"HSE06": -14.7, "DD-PBE0": -14.7, "r²SCAN": -14.9, "PBEsol": -14.1}, "η_in_HSE06": 0.74}, {"nucleus": "¹¹⁵In", "count": 1, "place_Å": "0.07 0.63 2.15", "from_the_nearest_atom_with_the_most_spin_Å": 3.02, "neighbours": "5 O at 2.06 to 2.20 Å", "spin_on_each_atom": {"HSE06": 0.002, "DD-PBE0": 0.002, "r²SCAN": 0.003, "PBEsol": 0.004}, "spin_in_its_sphere_in_HSE06": {"s": -0.001, "p": -0.001, "d": 0.003}, "isotropic_a_MHz": {"HSE06": -30.8, "DD-PBE0": -31.2, "r²SCAN": -43.6, "PBEsol": -33.2}, "axial_b_MHz": {"HSE06": 2.61, "DD-PBE0": 2.66, "r²SCAN": 2.72, "PBEsol": 3.24}, "principal_values_in_HSE06_MHz": [-34.2, -32.8, -25.6], "axis_of_b_in_HSE06": "-0.35 0.63 0.69", "quadrupole_coupling_eQVzz/h_MHz": {"HSE06": 203, "DD-PBE0": 202, "r²SCAN": 192, "PBEsol": 193}, "η_in_HSE06": 0.46}, {"nucleus": "¹¹⁵In", "count": 1, "place_Å": "2.70 1.00 -0.42", "from_the_nearest_atom_with_the_most_spin_Å": 2.2, "neighbours": "6 O at 2.09 to 2.23 Å", "spin_on_each_atom": {"HSE06": -0.002, "DD-PBE0": -0.002, "r²SCAN": -0.003, "PBEsol": -0.002}, "spin_in_its_sphere_in_HSE06": {"s": -0.001, "p": -0.003}, "isotropic_a_MHz": {"HSE06": -31.7, "DD-PBE0": -31.1, "r²SCAN": -38.3, "PBEsol": -35.8}, "axial_b_MHz": {"HSE06": -1.01, "DD-PBE0": -0.97, "r²SCAN": -1.34, "PBEsol": -0.96}, "principal_values_in_HSE06_MHz": [-33.7, -31.3, -30.1], "axis_of_b_in_HSE06": "0.72 0.65 -0.24", "quadrupole_coupling_eQVzz/h_MHz": {"HSE06": 222, "DD-PBE0": 221, "r²SCAN": 205, "PBEsol": 202}, "η_in_HSE06": 0.33}, {"nucleus": "¹¹⁵In", "count": 1, "place_Å": "2.62 -1.80 2.00", "from_the_nearest_atom_with_the_most_spin_Å": 3.13, "neighbours": "6 O at 2.08 to 2.23 Å", "spin_on_each_atom": {"HSE06": 0.001, "DD-PBE0": 0.001, "r²SCAN": 0.001, "PBEsol": 0.002}, "spin_in_its_sphere_in_HSE06": {"s": -0.001, "p": -0.001, "d": 0.001}, "isotropic_a_MHz": {"HSE06": -24.2, "DD-PBE0": -23.8, "r²SCAN": -32.0, "PBEsol": -24.2}, "axial_b_MHz": {"HSE06": 1.61, "DD-PBE0": 1.65, "r²SCAN": 1.43, "PBEsol": 1.9}, "principal_values_in_HSE06_MHz": [-26.2, -25.4, -21.0], "axis_of_b_in_HSE06": "0.63 -0.08 0.77", "quadrupole_coupling_eQVzz/h_MHz": {"HSE06": 154, "DD-PBE0": 153, "r²SCAN": 143, "PBEsol": 144}, "η_in_HSE06": 0.07}, {"nucleus": "¹¹⁵In", "count": 1, "place_Å": "-0.08 -4.00 -3.26", "from_the_nearest_atom_with_the_most_spin_Å": 4.63, "neighbours": "6 O at 2.11 to 2.24 Å", "spin_on_each_atom": {"HSE06": 0.0, "DD-PBE0": 0.0, "r²SCAN": 0.0, "PBEsol": 0.0}, "isotropic_a_MHz": {"HSE06": -6.22, "DD-PBE0": -6.07, "r²SCAN": -9.07, "PBEsol": -7.28}, "axial_b_MHz": {"HSE06": 0.26, "DD-PBE0": 0.27, "r²SCAN": 0.36, "PBEsol": 0.45}, "principal_values_in_HSE06_MHz": [-6.49, -6.46, -5.71], "axis_of_b_in_HSE06": "0.30 0.63 0.71", "quadrupole_coupling_eQVzz/h_MHz": {"HSE06": 144, "DD-PBE0": 143, "r²SCAN": 138, "PBEsol": 140}, "η_in_HSE06": 0.68}, {"nucleus": "¹¹⁵In", "count": 1, "place_Å": "5.02 0.42 -3.24", "from_the_nearest_atom_with_the_most_spin_Å": 4.89, "neighbours": "6 O at 2.13 to 2.24 Å", "spin_on_each_atom": {"HSE06": 0.0, "DD-PBE0": 0.0, "r²SCAN": 0.0, "PBEsol": 0.001}, "isotropic_a_MHz": {"HSE06": -3.85, "DD-PBE0": -3.6, "r²SCAN": -7.26, "PBEsol": -4.96}, "axial_b_MHz": {"HSE06": 0.51, "DD-PBE0": 0.52, "r²SCAN": 0.7, "PBEsol": 0.8}, "principal_values_in_HSE06_MHz": [-4.42, -4.29, -2.84], "axis_of_b_in_HSE06": "0.72 0.28 -0.63", "quadrupole_coupling_eQVzz/h_MHz": {"HSE06": -82.3, "DD-PBE0": -82.2, "r²SCAN": -78.0, "PBEsol": -79.6}, "η_in_HSE06": 0.8}], "agreement_between_methods": {"about": "Each is against HSE06. The overlap is 1 − Σ|s − s′|/Σ(|s| + |s′|) over all atoms, and is 1 where their spins are the same. The counts and the mean are over the shells above that have a principal value of 5 MHz or more in HSE06, and the mean is of the changes' sizes, in the principal value whose axis lies nearest to that of HSE06's largest. DD-PBE0 has nearly HSE06's share of exact exchange in this host, so their agreement is little test.", "DD-PBE0": {"overlap_of_the_atoms'_spins": 1.0, "shells_with_the_same_sign_of_a": "7 of 7", "same_strongest_shell": true, "mean_change_in_the_largest_principal_value_percent": 2}, "r²SCAN": {"overlap_of_the_atoms'_spins": 0.91, "shells_with_the_same_sign_of_a": "7 of 7", "same_strongest_shell": true, "mean_change_in_the_largest_principal_value_percent": 44}, "PBEsol": {"overlap_of_the_atoms'_spins": 0.84, "shells_with_the_same_sign_of_a": "7 of 7", "same_strongest_shell": true, "mean_change_in_the_largest_principal_value_percent": 46}}, "host_crystal": {"space_group": "Ia-3", "primitive_cell_Å": ["5.0785 5.0785 5.0785", "5.0785 -5.0785 -5.0785", "-5.0785 5.0785 -5.0785"], "supercell_matrix": [[-1, 1, 0], [-1, -1, -2], [-1, -2, -1]], "nearest_image_Å": 14.4}, "run_times": ["a rough start in PBEsol or PBEsol+U, an HSE06 relaxation, and the couplings in HSE06 and then in the three other methods, in VASP (162 atoms): 7,749 s on 32 vCPUs (AMD EPYC)."]}